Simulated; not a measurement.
{"formula": "Ta2Cr", "space_group": "I4/mmm", "property": "magnetic ground state among collinear orders", "method": {"name": "r²SCAN", "program": "dft", "known_error": "On metals of V to Ni other than oxides and halides in our tests, it told rightly whether a magnet has a net moment or is an antiferromagnet in 82 of 96, made strong magnets' net moments 14% too large on average, and gave moments to 13 of 22 that have no magnetic order. Its competing phases and elements may have used any of our builds. Put on one zero, their energies agreed within 0.13 meV per atom in nine of ten, but about one magnetic run in fifty ended in another state."}, "notes": ["The moments are spins alone, and a site's is that within a sphere whose radius is about 0.4 of its atom's shortest bond.", "The values with spin–orbit coupling rest on a further run, with no atom moved and the spins started along c. All the others leave it out.", "Moments that are too large can reverse the polarisation's sign, as they do in iron.", "r²SCAN puts the magnetic metals Cr, Fe and Co too low in energy beside many of their compounds, so one that has been made can seem unstable, most of all where that element is among its competing phases.", "In our tests r²SCAN made most magnetic metals' net moments too large, a few by over half. A weak moment can be several times too large, and even a large one may not be real."], "caution": "Some of these results are doubtful; see the notes after them.", "structure": {"cell": {"a": 3.128, "c": 9.73}, "sites": [["Ta", "4e", 0, 0, 0.3451], ["Cr", "2a", 0, 0, 0]], "relaxed_in": "r²SCAN", "starting_structure": "a calculated one from the Alexandria database"}, "values": {"magnetic_order": "ferromagnetic", "kind_of_order_is_decided_in_this_method": true, "net_moment_μB_per_formula_unit": 0.42, "magnetisation_T": 0.1, "site_moments_μB": {"Ta": -0.07, "Cr": 0.61}, "spin_polarisation_at_fermi_level_percent": -36, "with_spin_orbit": {"sizes_of_spin_moments_μB": {"Cr": 0.61}, "net_spin_moment_μB_per_formula_unit": 0.44}, "without_it_on_the_same_k_points": {"sizes_of_spin_moments_μB": {"Cr": 0.61}, "net_spin_moment_μB_per_formula_unit": 0.43}, "list_of_orders": [{"order": "parallel spins", "energy_meV_per_magnetic_atom": 0}, {"order": "spins opposed in none of the Cr–Cr pairs at 3.13 Å and all at 5.35 Å (0.5 μB on Cr)", "energy_meV_per_magnetic_atom": 6.6}, {"order": "no moments", "energy_meV_per_magnetic_atom": 16.2}, {"order": "spins opposed in 1/4 of the Cr–Cr pairs at 3.13 Å and 1/4 at 5.35 Å (0.3 μB on Cr)", "energy_meV_per_magnetic_atom": 19.1}]}, "ground_state": {"method": "r²SCAN", "program": "dft", "energy_above_hull_meV_per_atom": 67}, "notes_on_the_results": {"notes": ["By their coarse meshes of k-points, the list's energies can be several meV off.", "The polarisation is averaged over about 0.1 eV, and is negative since it favours the minority spin.", "This is the lowest state found from 12 collinear starts. The list's distances and energies, per Cr, are from rougher runs with fewer k-points, on the structure relaxed from parallel spins. With the two compared states relaxed and with the full k-points, the best other state lies 8.4 meV per Cr higher."]}}